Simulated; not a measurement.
{"formula": "C16H10Cl2N2O4", "space_group": "P2_1/c", "property": "band gap", "method": {"name": "HSE06, without phonons or spin–orbit coupling, but for the values that name the coupling", "program": "dft", "known_error": ""}, "notes": ["Coordinates of k are in the reciprocal axes of the conventional cell."], "caution": "The crystal's structure or ground state is in some doubt; see the notes after the results.", "structure": {"cell": {"a": 7.682, "b": 6.064, "c": 16.648, "beta": 115.32}, "sites": [["C", "4e", 0.0302, 0.0304, 0.0469], ["C", "4e", 0.0275, 0.7293, 0.4288], ["C", "4e", 0.0372, 0.217, 0.6596], ["C", "4e", 0.1479, 0.6091, 0.6155], ["C", "4e", 0.2073, 0.5486, 0.7029], ["C", "4e", 0.3624, 0.1705, 0.948], ["C", "4e", 0.4159, 0.5256, 0.4038], ["C", "4e", 0.4511, 0.1828, 0.0408], ["H", "4e", -0.0014, 0.5628, 0.8188], ["H", "4e", 0.1218, 0.6533, 0.9765], ["H", "4e", 0.2002, 0.1928, 0.2902], ["H", "4e", 0.1952, 0.767, 0.6022], ["H", "4e", 0.2965, 0.6539, 0.7577], ["O", "4e", 0.2415, 0.1956, 0.3974], ["O", "4e", 0.3368, 0.5325, 0.3215], ["N", "4e", 0.1524, 0.1457, 0.2229], ["Cl", "4e", 0.3968, 0.0966, 0.5927]], "relaxed_in": "r²SCAN+rVV10", "starting_structure": "a measured one from the Crystallography Open Database"}, "values": {"band_gap_eV": 1.81, "gap_type": "indirect", "valence_top_at": "Γ", "conduction_bottom_at": "zone-boundary point k = (0, 0.5, 0)", "least_direct_gap_eV": 1.85, "least_direct_gap_at": "zone-boundary point k = (0, 0.5, 0)", "band_gap_with_spin_orbit_eV": 1.81}, "ground_state": {"method": "r²SCAN+rVV10", "program": "dft", "energy_above_hull_meV_per_atom": 314, "band_gap_eV": 1.15, "magnetic_order": "none"}, "notes_on_the_results": {"notes": ["Spin–orbit coupling doesn't change the gap in r²SCAN on this structure, and so is taken not to change HSE06's.", "The remaining notes are on the crystal's structure and ground state.", "Its volume ends 5% smaller and its cell's a ends 7% shorter than in the measured structure from which it began. The calculation leaves out thermal and zero-point expansion."]}, "run_times": {"this_property": ["HSE06 single point with band energies (68 atoms, 16 k-points, bands at 4 k-points): 52 s on 32 vCPUs (Intel Xeon).", "r²SCAN single point, 2 runs (68 atoms): 13 s (18 k-points) and 28 s (60 k-points) on 16 vCPUs (Intel Xeon).", "r²SCAN single point with band energies, 3 runs (68 atoms, 18 k-points): from 22 s (bands at 17 k-points) to 34 s (bands at 44 k-points) on 16 vCPUs (Intel Xeon), summing to 83 s.", "r²SCAN+SOC single point with band energies (68 atoms, 18 k-points, with a search for the band edges over many further k-points): 29 s on 16 vCPUs (Intel Xeon).", "Together these used 69 vCPU-minutes.", "Of these, the runs added for a study of the band edges with spin–orbit coupling (methods run: r²SCAN, r²SCAN+SOC) used 41 vCPU-minutes.", "A calculation may also rest on runs that weren't added for it."]}}